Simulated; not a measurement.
{"formula": "Sr2LaAu", "space_group": "P4mm", "property": "relaxed structure and formation energy", "method": {"name": "r²SCAN", "program": "dft", "known_error": "On alloys and other crystals with few anions or none in our tests, it missed measured formation enthalpies by 0.05 eV per atom and volumes by 1.5% on average. Its competing phases and elements may have used any of our builds. Put on one zero, their energies agreed within 0.13 meV per atom in nine of ten, but about one magnetic run in fifty ended in another state."}, "notes": ["A learned potential took the relaxation's first steps, and DFT finished it. No distortion of lower symmetry was looked for, except any that an order of spins or orbitals brings, so the crystal may be unstable against one.", "The values with spin–orbit coupling rest on a further run, with no atom moved and the spins started along c. All the others leave it out.", "The hull is built from a list of measured and predicted phases of these elements, in the same method. Most of those were relaxed by a learned potential and then loosely by DFT, which in a few left the potential's cell as it was.", "In our tests the cohesive energies of 22 transition metals missed by 0.4 eV per atom on average, and a compound carries its elements' errors in proportion.", "The states at the Fermi level are averaged over about 0.1 eV.", "A label such as Sr1 counts that element's sites, in the structure's order.", "The formation energy is relative to fcc Sr (ferromagnetic in r²SCAN, unlike the real metal; the moments lower that metal by about 8 meV per Sr atom), double hcp La and fcc Au.", "Our list of phases has no other structure of this formula, so none was compared."], "caution": "Some of these results are doubtful; see the notes after them.", "values": {"formation_energy_eV_per_atom": -0.391, "energy_above_hull_meV_per_atom": 71, "cohesive_energy_eV_per_atom": 3.13, "band_gap_eV": 0.0, "states_at_fermi_level_per_eV_per_atom": 0.66, "unenhanced_sommerfeld_coefficient_mJ_per_K2_per_mol_of_atoms": 1.56, "density_g_per_cm3": 5.41, "volume_Å3_per_atom": 39.22, "magnetic_order": "antiferromagnetic", "kind_of_order_is_decided_in_this_method": true, "net_moment_μB_per_formula_unit": 0.0, "formation_energy_with_spin_orbit_eV_per_atom": -0.399, "band_gap_with_spin_orbit_eV": 0.0, "states_at_fermi_level_with_spin_orbit_per_eV_per_atom": 0.65, "dimensions_of_bonding": 3, "is_polar": true, "nearest_neighbours_Å": {"La–Au": 3.14, "Sr–Au": 3.42, "Sr–Sr": 3.88}, "neighbours": {"Sr1": "4 Au at 3.42 Å, 1 La at 3.56 Å and 8 Sr (4 at 3.88 and 4 at 4.47 Å)", "Sr2": "8 Sr (4 at 3.88 and 4 at 4.47 Å) and 4 La at 4.30 Å", "La": "4 Au at 3.14 Å, 5 Sr (1 at 3.56 and 4 at 4.30 Å) and 4 La at 3.88 Å", "Au": "4 La at 3.14 Å and 4 Sr at 3.42 Å"}, "shortest_distances_of_other_pairs_Å": {"Au–Au": 3.88}, "lowest_mixture_of_other_formulas": [{"formula": "Sr5Au2", "space_group": "C2/c", "share_of_atoms": 0.438, "formation_energy_eV_per_atom": -0.513, "structure_is_by_analogy": true}, {"formula": "La2Au", "space_group": "Pnma", "share_of_atoms": 0.375, "formation_energy_eV_per_atom": -0.632, "structure_is_from": "the Materials Project"}, {"formula": "Sr", "share_of_atoms": 0.188}], "energy_above_that_mixture_meV_per_atom": 71}, "structure": {"cell": {"a": 3.885, "c": 10.395}, "sites": [["Sr", "1a", 0, 0, 0], ["Sr", "1b", 0.5, 0.5, 0.3395], ["La", "1a", 0, 0, 0.658], ["Au", "1b", 0.5, 0.5, 0.8047]], "relaxed_in": "r²SCAN", "before_relaxation": {"source": "a calculated one from the Alexandria database", "space_group": "P4mm", "cell": {"a": 3.901, "c": 10.232}, "sites": [["Sr", "1a", 0, 0, 0], ["Sr", "1b", 0.5, 0.5, 0.3371], ["La", "1a", 0, 0, 0.648], ["Au", "1b", 0.5, 0.5, 0.7995]]}}, "notes_on_the_results": {"notes": ["Only some starts reach its moments, and DFT often gives such a metal moments that the real one lacks, so this one's may not be real."]}, "run_times": {"relaxation_and_ground_state": ["The learned potential PET-MAD, first guess at the structure, which DFT may not use (4 atoms): 12 s on 4 vCPUs (AMD EPYC).", "r²SCAN single point, 9 runs: from 9 s (4 atoms, 196 k-points, light settings) to 2.9 min (8 atoms, 128 k-points, spin-polarised, light settings) on 4 vCPUs (Intel Xeon), summing to 6.6 min.", "r²SCAN relaxation, 2 runs (4 atoms, 256 k-points): 19 s (4 steps) and 94 s (spin-polarised, 5 steps) on 4 vCPUs (Intel Xeon).", "r²SCAN relaxation, 7 runs: from 9 s (4 atoms, 1,352 k-points, 4 steps) to 6.0 min (8 atoms, 800 k-points, spin-polarised, 4 steps) on 16 vCPUs, summing to 13 min.", "r²SCAN single point with band energies (8 atoms, 800 k-points, bands at 96 k-points, spin-polarised): 98 s on 16 vCPUs (Intel Xeon).", "r²SCAN single point with density of states (8 atoms, 98 k-points, 784-point k-mesh for the density of states, spin-polarised): 36 s on 16 vCPUs (Intel Xeon).", "r²SCAN+SOC single point with density of states (8 atoms, 98 k-points, 784-point k-mesh for the density of states): 63 s on 16 vCPUs (Intel Xeon).", "Together these used 4.8 vCPU-hours."]}}